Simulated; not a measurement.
{"formula": "Li3MnSc2S6", "space_group": "C2/m", "property": "magnetic ground state among collinear orders", "method": {"name": "r²SCAN", "program": "dft", "known_error": "On metals of V to Ni other than oxides and halides in our tests, it told rightly whether a magnet has a net moment or is an antiferromagnet in 82 of 96, made strong magnets' net moments 14% too large on average, and gave moments to 13 of 22 that have no magnetic order. Its competing phases and elements may have used any of our builds. Put on one zero, their energies agreed within 0.13 meV per atom in nine of ten, but about one magnetic run in fifty ended in another state."}, "notes": ["The moments are spins alone, and a site's is that within a sphere whose radius is about 0.4 of its atom's shortest bond.", "A label such as S1 counts that element's sites, in the structure's order.", "The polarisation is averaged over about 0.1 eV.", "Without a U, r²SCAN can turn an insulating sulfide or selenide with moments into a metal, as r²SCAN did GaV₄S₈ in our tests, though most such metals had no gap in HSE06 either.", "r²SCAN can give a metal moments that are too large, or that the real one lacks, and can choose the wrong order."], "caution": "Some of these results are doubtful; see the notes after them.", "structure": {"cell": {"a": 6.266, "b": 10.985, "c": 6.385, "beta": 108.41}, "sites": [["Li", "2a", 0, 0, 0], ["Li", "4g", 0, 0.3326, 0], ["Mn", "2d", 0, 0.5, 0.5], ["Sc", "4h", 0, 0.1692, 0.5], ["S", "4i", 0.2621, 0, 0.727], ["S", "8j", 0.2459, 0.3369, 0.7422]], "relaxed_in": "r²SCAN", "starting_structure": "a calculated one from the Alexandria database"}, "values": {"magnetic_order": "ferromagnetic", "kind_of_order_is_decided_in_this_method": false, "net_moment_μB_per_formula_unit": 4.0, "magnetisation_T": 0.22, "site_moments_μB": {"Mn": 3.72, "S1": -0.05}, "spin_polarisation_at_fermi_level_percent": 100, "whole_band_gap_of_the_insulating_spin_eV": 1.72, "list_of_orders": [{"order": "parallel spins", "energy_meV_per_magnetic_atom": 0}, {"order": "spins opposed in none of the Mn–Mn pairs at 6.27 Å, all at 6.32 Å and all at 6.38 Å", "energy_meV_per_magnetic_atom": 3.6}, {"order": "spins opposed in all of the Mn–Mn pairs at 6.27 Å, half at 6.32 Å and none at 6.38 Å", "energy_meV_per_magnetic_atom": 6.8}, {"order": "spins opposed in all of the Mn–Mn pairs at 6.27 Å, half at 6.32 Å and all at 6.38 Å", "energy_meV_per_magnetic_atom": 8.0}]}, "ground_state": {"method": "r²SCAN", "program": "dft", "energy_above_hull_meV_per_atom": 28}, "notes_on_the_results": {"notes": ["By their coarse meshes of k-points, the list's energies can be several meV off.", "The magnetic order is undecided, since the lowest states are too close to rank with confidence. One of them has opposed spins and no net moment, and the values are for another.", "This is the lowest state found from six collinear starts. The list's distances and energies, per Mn, are from rougher runs with fewer k-points, on the structure relaxed from parallel spins. With the two compared states relaxed and with the full k-points, the best other state lies 3.9 meV per Mn higher. The list leaves out further states, from +9.3 up.", "It is a half-metal, with its gap in the minority spin."]}}